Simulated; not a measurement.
{"material": "amorphous B₁O₁.₂₉N₀.₁₄ on 4H-SiC", "family": "amorphous insulators on GaN and silicon carbide", "design": {"channel": "4H-SiC", "host": "B", "guest": null, "share": 0.3, "nitrogen": 0.1}, "what": "one periodic stack of amorphous B₁O₁.₂₉N₀.₁₄ and 4H-SiC(0001), with two interfaces", "formula": "B52C120H24N8O78Si120", "method": "Quenched from the melt with the learned potential PET-MAD, and partly relaxed in r²SCAN with the channel's inner planes held. The barriers use this stack's line-up, HSE06 edges for the channel, and dielectric-dependent PBE0 edges for the vibrating glass. The channel is two mirrored halves, whose backs are capped with hydrogen and face each other across a gap.", "check_against_measurements": {"summary": "Barriers for holes were compared with 18 photoemission values from three groups, mostly of simple oxides on GaN. A change of insulator within one group's values was 0.63 eV off, against 1.03 eV for predicting no change, but among the metal oxides alone it was hardly better than predicting no change. Barriers for electrons failed the same check (1.6 eV off, no better than no change), and oxynitrides, the interface's own dipole and the other properties are unchecked.", "properties": {"barrier for holes": {"bar": "missed, with an error in a change of 0.63 eV, where 0.5 was allowed and predicting no change gives 1.03", "least_change_taken_as_resolved": "0.65 eV"}}, "failed": {"barrier for electrons": "an error in a change of 1.63 eV, against a bar of 0.50 and 1.60 for predicting no change"}}, "known_limit": "Against 12 measured cases on GaN and SiC, ten of this method's conduction edges were within about 0.8 eV, as often high as low. MgO's was about 3 eV too low, and that of an oxide of Al and Ti 1.5 eV too high. So a change in the barrier for electrons between insulators was no better than predicting none.", "caveats": ["By our own rule, a cell is partly crystallised if its cations' strongest Bragg peak is over half a perfect crystal's. Glassy ones have 0.15 to 0.4 of it, and some lie between.", "The hybrid's gaps of these glasses can miss those of real films by about 2 eV either way. Silica's is 9.9 eV against a measured 8.9 (Afanas'ev and Stesmans, 2000), and MgO's barriers on GaN are 2.3 eV for holes and 0.1 for electrons, against a measured 1.2 and 2.8 (Supardan and colleagues, 2019)."], "quench_ps": 13.8, "partly_crystallised": false, "strongest_bragg_peak_of_the_cations": 0.146, "barriers_ev": {"electrons": 3.48, "holes": 2.704}, "r2scan_gap_at_one_k_point_ev": 3.049, "largest_force_left_ev_angstrom": 0.092, "structure_from_learned_potential": {"lattice_angstrom": [[9.228, 5.328, 0.0], [-9.228, 5.328, 0.0], [0.0, 0.0, 46.635]], "sites_fractional": [["Si", 0.9902, 0.5046, 0.5897], ["Si", 0.1666, 0.8368, 0.5868], ["Si", 0.0035, 0.0026, 0.5868], ["Si", 0.1607, 0.3367, 0.5882], ["Si", 0.3369, 0.6662, 0.5872], ["Si", 0.3325, 0.1729, 0.5863], ["Si", 0.4975, 0.5055, 0.5874], ["Si", 0.6669, 0.8356, 0.5865], ["Si", 0.4963, 0.0024, 0.5866], ["Si", 0.6723, 0.3463, 0.5889], ["Si", 0.8319, 0.6672, 0.5852], ["Si", 0.8312, 0.1683, 0.5881], ["C", 0.1669, 0.6683, 0.5764], ["C", 0.3317, 0.0041, 0.5733], ["C", 0.1655, 0.1723, 0.5738], ["C", 0.3294, 0.4991, 0.5733], ["C", 0.4998, 0.8367, 0.5739], ["C", 0.5007, 0.3382, 0.5755], ["C", 0.6646, 0.6689, 0.5733], ["C", 0.8358, 0.0029, 0.5747], ["C", 0.6645, 0.1707, 0.5757], ["C", 0.8326, 0.5029, 0.5718], ["C", 0.001, 0.8361, 0.5734], ["C", 0.9956, 0.3379, 0.5752], ["Si", 0.1662, 0.6665, 0.5343], ["Si", 0.3329, 0.0005, 0.5331], ["Si", 0.1664, 0.168, 0.5334], ["Si", 0.3322, 0.4993, 0.5334], ["Si", 0.4998, 0.8336, 0.5334], ["Si", 0.5005, 0.3344, 0.5341], ["Si", 0.6659, 0.6666, 0.5333], ["Si", 0.8342, 0.0006, 0.5338], ["Si", 0.6666, 0.168, 0.5342], ["Si", 0.8333, 0.4997, 0.5329], ["Si", 0.0005, 0.8338, 0.5332], ["Si", 0.999, 0.3345, 0.5343], ["C", 0.1667, 0.5, 0.5203], ["C", 0.3333, 0.8333, 0.5203], ["C", 0.1667, 1.0, 0.5203], ["C", 0.3333, 0.3333, 0.5203], ["C", 0.5, 0.6667, 0.5203], ["C", 0.5, 0.1667, 0.5203], ["C", 0.6667, 0.5, 0.5203], ["C", 0.8333, 0.8333, 0.5203], ["C", 0.6667, 1.0, 0.5203], ["C", 0.8333, 0.3333, 0.5203], ["C", 0.0, 0.6667, 0.5203], ["C", 0.0, 0.1667, 0.5203], ["Si", 0.1667, 0.5, 0.4797], ["Si", 0.3333, 0.8333, 0.4797], ["Si", 0.1667, 1.0, 0.4797], ["Si", 0.3333, 0.3333, 0.4797], ["Si", 0.5, 0.6667, 0.4797], ["Si", 0.5, 0.1667, 0.4797], ["Si", 0.6667, 0.5, 0.4797], ["Si", 0.8333, 0.8333, 0.4797], ["Si", 0.6667, 1.0, 0.4797], ["Si", 0.8333, 0.3333, 0.4797], ["Si", 0.0, 0.6667, 0.4797], ["Si", 0.0, 0.1667, 0.4797], ["C", 0.1667, 0.6667, 0.4661], ["C", 0.3333, 0.0, 0.4661], ["C", 0.1667, 0.1667, 0.4661], ["C", 0.3333, 0.5, 0.4661], ["C", 0.5, 0.8333, 0.4661], ["C", 0.5, 0.3333, 0.4661], ["C", 0.6667, 0.6667, 0.4661], ["C", 0.8333, 0.0, 0.4661], ["C", 0.6667, 0.1667, 0.4661], ["C", 0.8333, 0.5, 0.4661], ["C", 0.0, 0.8333, 0.4661], ["C", 0.0, 0.3333, 0.4661], ["Si", 0.1667, 0.6667, 0.4257], ["Si", 0.3333, 0.0, 0.4257], ["Si", 0.1667, 0.1667, 0.4257], ["Si", 0.3333, 0.5, 0.4257], ["Si", 0.5, 0.8333, 0.4257], ["Si", 0.5, 0.3333, 0.4257], ["Si", 0.6667, 0.6667, 0.4257], ["Si", 0.8333, 0.0, 0.4257], ["Si", 0.6667, 0.1667, 0.4257], ["Si", 0.8333, 0.5, 0.4257], ["Si", 0.0, 0.8333, 0.4257], ["Si", 0.0, 0.3333, 0.4257], ["C", 1.0, 0.5, 0.4123], ["C", 0.1667, 0.8333, 0.4123], ["C", 0.0, 0.0, 0.4123], ["C", 0.1667, 0.3333, 0.4123], ["C", 0.3333, 0.6667, 0.4123], ["C", 0.3333, 0.1667, 0.4123], ["C", 0.5, 0.5, 0.4123], ["C", 0.6667, 0.8333, 0.4123], ["C", 0.5, 1.0, 0.4123], ["C", 0.6667, 0.3333, 0.4123], ["C", 0.8333, 0.6667, 0.4123], ["C", 0.8333, 0.1667, 0.4123], ["Si", 1.0, 0.5, 0.3717], ["Si", 0.1667, 0.8333, 0.3717], ["Si", 0.0, 0.0, 0.3717], ["Si", 0.1667, 0.3333, 0.3717], ["Si", 0.3333, 0.6667, 0.3717], ["Si", 0.3333, 0.1667, 0.3717], ["Si", 0.5, 0.5, 0.3717], ["Si", 0.6667, 0.8333, 0.3717], ["Si", 0.5, 1.0, 0.3717], ["Si", 0.6667, 0.3333, 0.3717], ["Si", 0.8333, 0.6667, 0.3717], ["Si", 0.8333, 0.1667, 0.3717], ["C", 0.1667, 0.6667, 0.3581], ["C", 0.3333, 0.0, 0.3581], ["C", 0.1667, 0.1667, 0.3581], ["C", 0.3333, 0.5, 0.3581], ["C", 0.5, 0.8333, 0.3581], ["C", 0.5, 0.3333, 0.3581], ["C", 0.6667, 0.6667, 0.3581], ["C", 0.8333, 0.0, 0.3581], ["C", 0.6667, 0.1667, 0.3581], ["C", 0.8333, 0.5, 0.3581], ["C", 0.0, 0.8333, 0.3581], ["C", 0.0, 0.3333, 0.3581], ["H", 0.1667, 0.6667, 0.3352], ["H", 0.3333, 0.0, 0.3352], ["H", 0.1667, 0.1667, 0.3352], ["H", 0.3333, 0.5, 0.3352], ["H", 0.5, 0.8333, 0.3352], ["H", 0.5, 0.3333, 0.3352], ["H", 0.6667, 0.6667, 0.3352], ["H", 0.8333, 0.0, 0.3352], ["H", 0.6667, 0.1667, 0.3352], ["H", 0.8333, 0.5, 0.3352], ["H", 0.0, 0.8333, 0.3352], ["H", 0.0, 0.3333, 0.3352], ["Si", 0.9966, 0.5013, 0.0033], ["Si", 0.1703, 0.8359, 0.001], ["Si", 0.991, 0.9993, 0.9988], ["Si", 0.1593, 0.3348, 0.9974], ["Si", 0.3272, 0.669, 0.9977], ["Si", 0.3285, 0.1623, 0.001], ["Si", 0.5062, 0.4987, 0.0002], ["Si", 0.66, 0.822, 0.0003], ["Si", 0.4976, 0.003, 0.0004], ["Si", 0.6623, 0.3343, 0.0014], ["Si", 0.8376, 0.6644, 0.0004], ["Si", 0.8284, 0.1584, 0.0001], ["C", 0.1658, 0.6675, 0.0145], ["C", 0.3328, 0.001, 0.0158], ["C", 0.1615, 0.1679, 0.0113], ["C", 0.3333, 0.5016, 0.0102], ["C", 0.497, 0.8329, 0.012], ["C", 0.4943, 0.3297, 0.0142], ["C", 0.6698, 0.6642, 0.0144], ["C", 0.8257, 0.9927, 0.0141], ["C", 0.6663, 0.1675, 0.0127], ["C", 0.8294, 0.498, 0.0154], ["C", 0.001, 0.8364, 0.0122], ["C", 0.9953, 0.3307, 0.0132], ["Si", 0.1675, 0.6675, 0.0544], ["Si", 0.3333, 0.0001, 0.055], ["Si", 0.1656, 0.1672, 0.0532], ["Si", 0.333, 0.5004, 0.0528], ["Si", 0.4991, 0.8331, 0.0534], ["Si", 0.4988, 0.3327, 0.0544], ["Si", 0.6677, 0.6665, 0.0544], ["Si", 0.8317, 0.9981, 0.0541], ["Si", 0.6667, 0.1667, 0.0538], ["Si", 0.8323, 0.4998, 0.055], ["Si", 0.0002, 0.8343, 0.0535], ["Si", 0.9993, 0.3324, 0.0539], ["C", 0.1667, 0.5, 0.0674], ["C", 0.3333, 0.8333, 0.0674], ["C", 0.1667, 1.0, 0.0674], ["C", 0.3333, 0.3333, 0.0674], ["C", 0.5, 0.6667, 0.0674], ["C", 0.5, 0.1667, 0.0674], ["C", 0.6667, 0.5, 0.0674], ["C", 0.8333, 0.8333, 0.0674], ["C", 0.6667, 1.0, 0.0674], ["C", 0.8333, 0.3333, 0.0674], ["C", 0.0, 0.6667, 0.0674], ["C", 0.0, 0.1667, 0.0674], ["Si", 0.1667, 0.5, 0.108], ["Si", 0.3333, 0.8333, 0.108], ["Si", 0.1667, 1.0, 0.108], ["Si", 0.3333, 0.3333, 0.108], ["Si", 0.5, 0.6667, 0.108], ["Si", 0.5, 0.1667, 0.108], ["Si", 0.6667, 0.5, 0.108], ["Si", 0.8333, 0.8333, 0.108], ["Si", 0.6667, 1.0, 0.108], ["Si", 0.8333, 0.3333, 0.108], ["Si", 0.0, 0.6667, 0.108], ["Si", 0.0, 0.1667, 0.108], ["C", 0.1667, 0.6667, 0.1215], ["C", 0.3333, 0.0, 0.1215], ["C", 0.1667, 0.1667, 0.1215], ["C", 0.3333, 0.5, 0.1215], ["C", 0.5, 0.8333, 0.1215], ["C", 0.5, 0.3333, 0.1215], ["C", 0.6667, 0.6667, 0.1215], ["C", 0.8333, 0.0, 0.1215], ["C", 0.6667, 0.1667, 0.1215], ["C", 0.8333, 0.5, 0.1215], ["C", 0.0, 0.8333, 0.1215], ["C", 0.0, 0.3333, 0.1215], ["Si", 0.1667, 0.6667, 0.162], ["Si", 0.3333, 0.0, 0.162], ["Si", 0.1667, 0.1667, 0.162], ["Si", 0.3333, 0.5, 0.162], ["Si", 0.5, 0.8333, 0.162], ["Si", 0.5, 0.3333, 0.162], ["Si", 0.6667, 0.6667, 0.162], ["Si", 0.8333, 0.0, 0.162], ["Si", 0.6667, 0.1667, 0.162], ["Si", 0.8333, 0.5, 0.162], ["Si", 0.0, 0.8333, 0.162], ["Si", 0.0, 0.3333, 0.162], ["C", 1.0, 0.5, 0.1754], ["C", 0.1667, 0.8333, 0.1754], ["C", 0.0, 0.0, 0.1754], ["C", 0.1667, 0.3333, 0.1754], ["C", 0.3333, 0.6667, 0.1754], ["C", 0.3333, 0.1667, 0.1754], ["C", 0.5, 0.5, 0.1754], ["C", 0.6667, 0.8333, 0.1754], ["C", 0.5, 1.0, 0.1754], ["C", 0.6667, 0.3333, 0.1754], ["C", 0.8333, 0.6667, 0.1754], ["C", 0.8333, 0.1667, 0.1754], ["Si", 1.0, 0.5, 0.216], ["Si", 0.1667, 0.8333, 0.216], ["Si", 0.0, 0.0, 0.216], ["Si", 0.1667, 0.3333, 0.216], ["Si", 0.3333, 0.6667, 0.216], ["Si", 0.3333, 0.1667, 0.216], ["Si", 0.5, 0.5, 0.216], ["Si", 0.6667, 0.8333, 0.216], ["Si", 0.5, 1.0, 0.216], ["Si", 0.6667, 0.3333, 0.216], ["Si", 0.8333, 0.6667, 0.216], ["Si", 0.8333, 0.1667, 0.216], ["C", 0.1667, 0.6667, 0.2295], ["C", 0.3333, 0.0, 0.2295], ["C", 0.1667, 0.1667, 0.2295], ["C", 0.3333, 0.5, 0.2295], ["C", 0.5, 0.8333, 0.2295], ["C", 0.5, 0.3333, 0.2295], ["C", 0.6667, 0.6667, 0.2295], ["C", 0.8333, 0.0, 0.2295], ["C", 0.6667, 0.1667, 0.2295], ["C", 0.8333, 0.5, 0.2295], ["C", 0.0, 0.8333, 0.2295], ["C", 0.0, 0.3333, 0.2295], ["H", 0.1667, 0.6667, 0.2524], ["H", 0.3333, 0.0, 0.2524], ["H", 0.1667, 0.1667, 0.2524], ["H", 0.3333, 0.5, 0.2524], ["H", 0.5, 0.8333, 0.2524], ["H", 0.5, 0.3333, 0.2524], ["H", 0.6667, 0.6667, 0.2524], ["H", 0.8333, 0.0, 0.2524], ["H", 0.6667, 0.1667, 0.2524], ["H", 0.8333, 0.5, 0.2524], ["H", 0.0, 0.8333, 0.2524], ["H", 0.0, 0.3333, 0.2524], ["B", 0.1479, 0.7523, 0.8953], ["O", 0.1283, 0.3341, 0.9626], ["O", 0.7539, 0.7955, 0.7964], ["B", 0.7993, 0.0297, 0.8963], ["O", 0.8886, 0.1611, 0.7275], ["N", 0.3022, 0.852, 0.664], ["O", 0.3686, 0.2348, 0.8489], ["B", 0.3379, 0.3174, 0.8312], ["O", 0.2219, 0.773, 0.8701], ["B", 0.343, 0.0402, 0.718], ["O", 0.7349, 0.2842, 0.9079], ["B", 0.9368, 0.0954, 0.7972], ["B", 0.5938, 0.418, 0.9504], ["O", 0.2921, 0.896, 0.7149], ["O", 0.041, 0.7523, 0.6707], ["O", 0.8272, 0.1591, 0.6226], ["B", 0.1094, 0.5251, 0.7593], ["O", 0.0469, 0.1491, 0.7778], ["O", 0.3638, 0.6604, 0.8275], ["B", 0.8805, 0.0369, 0.7166], ["O", 0.837, 0.5603, 0.7248], ["B", 0.7316, 0.8026, 0.6903], ["B", 0.8088, 0.4457, 0.7075], ["O", 0.9445, 0.8048, 0.7396], ["O", 0.6659, 0.8309, 0.6209], ["O", 0.241, 0.2491, 0.8101], ["B", 0.6513, 0.9131, 0.7343], ["O", 0.4789, 0.5149, 0.6222], ["B", 0.3512, 0.9204, 0.6372], ["B", 0.5046, 0.2732, 0.8578], ["O", 0.3962, 0.4627, 0.8364], ["O", 0.4761, 0.3307, 0.7289], ["B", 0.654, 0.289, 0.814], ["N", 0.2113, 0.8586, 0.9644], ["O", 0.6716, 0.3413, 0.7011], ["O", 0.217, 0.4907, 0.9227], ["B", 0.3378, 0.0049, 0.9627], ["B", 0.1528, 0.7572, 0.8444], ["B", 0.6564, 0.8577, 0.6488], ["B", 0.534, 0.2752, 0.7097], ["B", 0.2393, 0.7563, 0.9484], ["O", 0.86, 0.6493, 0.9654], ["O", 0.8043, 0.2292, 0.6695], ["O", 0.9645, 0.1112, 0.8259], ["O", 0.9939, 0.5209, 0.9687], ["B", 0.3513, 0.2354, 0.7432], ["O", 0.6263, 0.826, 0.7578], ["B", 0.8405, 0.3722, 0.7735], ["B", 0.1774, 0.0179, 0.6254], ["O", 0.3085, 0.4833, 0.6585], ["B", 0.9305, 0.3446, 0.6784], ["N", 0.5466, 0.512, 0.9639], ["N", 0.6279, 0.355, 0.8383], ["O", 0.7595, 0.1134, 0.8435], ["O", 0.3253, 0.1275, 0.9661], ["O", 0.5141, 0.0138, 0.85], ["B", 0.6427, 0.0439, 0.862], ["B", 0.0998, 0.3894, 0.9378], ["B", 0.8902, 0.6891, 0.673], ["O", 0.4744, 0.0184, 0.9654], ["O", 0.6361, 0.7792, 0.9654], ["O", 0.4456, 0.1359, 0.6995], ["O", 0.358, 0.7248, 0.7017], ["B", 0.7226, 0.8806, 0.78], ["N", 0.1957, 0.8844, 0.6255], ["B", 0.1917, 0.2274, 0.7831], ["O", 0.8792, 0.5105, 0.927], ["B", 0.1571, 0.8092, 0.655], ["O", 0.0621, 0.3627, 0.6701], ["O", 0.9611, 0.5182, 0.6238], ["O", 0.7989, 0.027, 0.7855], ["B", 0.3326, 0.5987, 0.9369], ["O", 0.1441, 0.3345, 0.6231], ["B", 0.3246, 0.8271, 0.6942], ["O", 0.7361, 0.6011, 0.82], ["O", 0.8202, 0.1256, 0.9654], ["B", 0.9411, 0.8676, 0.7146], ["B", 0.9106, 0.5645, 0.9537], ["B", 0.6198, 0.3084, 0.9052], ["O", 0.1965, 0.4934, 0.7759], ["O", 0.8359, 0.6556, 0.6192], ["O", 0.8353, 0.0103, 0.9231], ["O", 0.6979, 0.3871, 0.6227], ["O", 0.4334, 0.5596, 0.7891], ["O", 0.9984, 0.0181, 0.7137], ["B", 0.8234, 0.5249, 0.6327], ["B", 0.9336, 0.6753, 0.8687], ["O", 0.2244, 0.7735, 0.8195], ["B", 0.3394, 0.5456, 0.7679], ["O", 0.9043, 0.0682, 0.8753], ["O", 0.9605, 0.0036, 0.9641], ["O", 0.9642, 0.3356, 0.9259], ["O", 0.7784, 0.3728, 0.7988], ["B", 0.3973, 0.5613, 0.8175], ["O", 0.2939, 0.0881, 0.7401], ["O", 0.1657, 0.6065, 0.735], ["O", 0.6314, 0.7517, 0.6683], ["O", 0.8091, 0.554, 0.6626], ["O", 0.2174, 0.7494, 0.9196], ["O", 0.3546, 0.6527, 0.622], ["O", 0.4741, 0.9861, 0.6222], ["O", 0.6622, 0.0016, 0.8885], ["O", 0.3024, 0.1468, 0.6218], ["O", 0.7913, 0.5694, 0.8674], ["B", 0.5584, 0.646, 0.952], ["O", 0.5214, 0.2344, 0.8844], ["O", 0.5868, 0.3948, 0.9219], ["O", 0.4663, 0.8949, 0.8052], ["O", 0.7685, 0.269, 0.753], ["O", 0.9754, 0.4853, 0.7685], ["O", 0.2871, 0.2874, 0.7607], ["O", 0.0105, 0.7206, 0.8434], ["O", 0.0426, 0.0001, 0.6219], ["B", 0.854, 0.6578, 0.7449], ["B", 0.7698, 0.1258, 0.6495], ["B", 0.7653, 0.1567, 0.7388], ["B", 0.3009, 0.6397, 0.7256], ["B", 0.8636, 0.377, 0.9208], ["B", 0.7574, 0.6694, 0.7948], ["O", 0.6785, 0.9877, 0.6583], ["N", 0.304, 0.6756, 0.9605], ["B", 0.7217, 0.5112, 0.8414], ["B", 0.3533, 0.7747, 0.8176], ["O", 0.6511, 0.3485, 0.9666], ["O", 0.4697, 0.6322, 0.9295], ["B", 0.5155, 0.0225, 0.8199], ["B", 0.1668, 0.3917, 0.6508], ["O", 0.633, 0.0317, 0.7364], ["O", 0.9266, 0.4371, 0.698], ["O", 0.7831, 0.6147, 0.7704], ["O", 0.5628, 0.1478, 0.8055], ["N", 0.8516, 0.7781, 0.6902], ["B", 0.8778, 0.0981, 0.8482], ["N", 0.7386, 0.9087, 0.711], ["B", 0.8718, 0.0472, 0.9507], ["O", 0.3817, 0.5944, 0.7404], ["O", 0.0073, 0.7254, 0.8942], ["B", 0.3881, 0.5542, 0.6349]]}, "structure_after_r2scan": {"lattice_angstrom": [[9.228, 5.328, 0.0], [-9.228, 5.328, 0.0], [0.0, 0.0, 46.635]], "sites_fractional": [["Si", 0.9925, 0.5013, 0.5893], ["Si", 0.1676, 0.8342, 0.587], ["Si", 0.0043, 0.0002, 0.587], ["Si", 0.1629, 0.3327, 0.5872], ["Si", 0.3377, 0.6636, 0.5872], ["Si", 0.3334, 0.17, 0.5865], ["Si", 0.4989, 0.5031, 0.5873], ["Si", 0.6678, 0.8334, 0.5871], ["Si", 0.498, 0.0002, 0.5866], ["Si", 0.6735, 0.3428, 0.5887], ["Si", 0.8329, 0.6641, 0.586], ["Si", 0.8317, 0.1658, 0.5882], ["C", 0.1685, 0.6663, 0.5764], ["C", 0.3329, 0.0016, 0.5734], ["C", 0.1666, 0.1688, 0.5734], ["C", 0.3309, 0.4973, 0.573], ["C", 0.5009, 0.8344, 0.5741], ["C", 0.5015, 0.3357, 0.5756], ["C", 0.6664, 0.6674, 0.5737], ["C", 0.8363, 0.0007, 0.5749], ["C", 0.6655, 0.1683, 0.5754], ["C", 0.834, 0.501, 0.5718], ["C", 0.0012, 0.8332, 0.5737], ["C", 0.9969, 0.3348, 0.5751], ["Si", 0.1665, 0.6663, 0.5343], ["Si", 0.3331, 0.0002, 0.5333], ["Si", 0.1665, 0.1672, 0.5333], ["Si", 0.3327, 0.4992, 0.5333], ["Si", 0.5001, 0.8332, 0.5336], ["Si", 0.5004, 0.3339, 0.5341], ["Si", 0.6663, 0.6664, 0.5336], ["Si", 0.8344, 0.0001, 0.5339], ["Si", 0.6667, 0.1675, 0.5342], ["Si", 0.8334, 0.4995, 0.533], ["Si", 0.0004, 0.8331, 0.5334], ["Si", 0.999, 0.3339, 0.5343], ["C", 0.1667, 0.5, 0.5203], ["C", 0.3333, 0.8333, 0.5203], ["C", 0.1667, 1.0, 0.5203], ["C", 0.3333, 0.3333, 0.5203], ["C", 0.5, 0.6667, 0.5203], ["C", 0.5, 0.1667, 0.5203], ["C", 0.6667, 0.5, 0.5203], ["C", 0.8333, 0.8333, 0.5203], ["C", 0.6667, 1.0, 0.5203], ["C", 0.8333, 0.3333, 0.5203], ["C", 0.0, 0.6667, 0.5203], ["C", 0.0, 0.1667, 0.5203], ["Si", 0.1667, 0.5, 0.4797], ["Si", 0.3333, 0.8333, 0.4797], ["Si", 0.1667, 1.0, 0.4797], ["Si", 0.3333, 0.3333, 0.4797], ["Si", 0.5, 0.6667, 0.4797], ["Si", 0.5, 0.1667, 0.4797], ["Si", 0.6667, 0.5, 0.4797], ["Si", 0.8333, 0.8333, 0.4797], ["Si", 0.6667, 1.0, 0.4797], ["Si", 0.8333, 0.3333, 0.4797], ["Si", 0.0, 0.6667, 0.4797], ["Si", 0.0, 0.1667, 0.4797], ["C", 0.1667, 0.6667, 0.4661], ["C", 0.3333, 0.0, 0.4661], ["C", 0.1667, 0.1667, 0.4661], ["C", 0.3333, 0.5, 0.4661], ["C", 0.5, 0.8333, 0.4661], ["C", 0.5, 0.3333, 0.4661], ["C", 0.6667, 0.6667, 0.4661], ["C", 0.8333, 0.0, 0.4661], ["C", 0.6667, 0.1667, 0.4661], ["C", 0.8333, 0.5, 0.4661], ["C", 0.0, 0.8333, 0.4661], ["C", 0.0, 0.3333, 0.4661], ["Si", 0.1667, 0.6667, 0.4257], ["Si", 0.3333, 0.0, 0.4257], ["Si", 0.1667, 0.1667, 0.4257], ["Si", 0.3333, 0.5, 0.4257], ["Si", 0.5, 0.8333, 0.4257], ["Si", 0.5, 0.3333, 0.4257], ["Si", 0.6667, 0.6667, 0.4257], ["Si", 0.8333, 0.0, 0.4257], ["Si", 0.6667, 0.1667, 0.4257], ["Si", 0.8333, 0.5, 0.4257], ["Si", 0.0, 0.8333, 0.4257], ["Si", 0.0, 0.3333, 0.4257], ["C", 1.0, 0.5, 0.4123], ["C", 0.1667, 0.8333, 0.4123], ["C", 0.0, 0.0, 0.4123], ["C", 0.1667, 0.3333, 0.4123], ["C", 0.3333, 0.6667, 0.4123], ["C", 0.3333, 0.1667, 0.4123], ["C", 0.5, 0.5, 0.4123], ["C", 0.6667, 0.8333, 0.4123], ["C", 0.5, 1.0, 0.4123], ["C", 0.6667, 0.3333, 0.4123], ["C", 0.8333, 0.6667, 0.4123], ["C", 0.8333, 0.1667, 0.4123], ["Si", 1.0, 0.5, 0.3717], ["Si", 0.1667, 0.8333, 0.3717], ["Si", 0.0, 0.0, 0.3717], ["Si", 0.1667, 0.3333, 0.3717], ["Si", 0.3333, 0.6667, 0.3717], ["Si", 0.3333, 0.1667, 0.3717], ["Si", 0.5, 0.5, 0.3717], ["Si", 0.6667, 0.8333, 0.3717], ["Si", 0.5, 1.0, 0.3717], ["Si", 0.6667, 0.3333, 0.3717], ["Si", 0.8333, 0.6667, 0.3717], ["Si", 0.8333, 0.1667, 0.3717], ["C", 0.1667, 0.6667, 0.3581], ["C", 0.3333, 0.0, 0.3581], ["C", 0.1667, 0.1667, 0.3581], ["C", 0.3333, 0.5, 0.3581], ["C", 0.5, 0.8333, 0.3581], ["C", 0.5, 0.3333, 0.3581], ["C", 0.6667, 0.6667, 0.3581], ["C", 0.8333, 0.0, 0.3581], ["C", 0.6667, 0.1667, 0.3581], ["C", 0.8333, 0.5, 0.3581], ["C", 0.0, 0.8333, 0.3581], ["C", 0.0, 0.3333, 0.3581], ["H", 0.1667, 0.6667, 0.3352], ["H", 0.3333, 0.0, 0.3352], ["H", 0.1667, 0.1667, 0.3352], ["H", 0.3333, 0.5, 0.3352], ["H", 0.5, 0.8333, 0.3352], ["H", 0.5, 0.3333, 0.3352], ["H", 0.6667, 0.6667, 0.3352], ["H", 0.8333, 0.0, 0.3352], ["H", 0.6667, 0.1667, 0.3352], ["H", 0.8333, 0.5, 0.3352], ["H", 0.0, 0.8333, 0.3352], ["H", 0.0, 0.3333, 0.3352], ["Si", 0.9976, 0.5012, 0.0029], ["Si", 0.1722, 0.8346, 0.0005], ["Si", 0.9949, 0.9985, 0.0003], ["Si", 0.1604, 0.3351, 0.9972], ["Si", 0.3297, 0.6677, 0.9983], ["Si", 0.3296, 0.162, 0.001], ["Si", 0.5079, 0.4986, 0.0003], ["Si", 0.662, 0.8224, 0.0002], ["Si", 0.5, 0.0033, 0.0003], ["Si", 0.6638, 0.3337, 0.0011], ["Si", 0.8388, 0.6649, 0.0006], ["Si", 0.8314, 0.1579, 0.9999], ["C", 0.167, 0.6664, 0.0144], ["C", 0.3339, 0.0003, 0.0157], ["C", 0.164, 0.169, 0.0118], ["C", 0.3345, 0.5001, 0.0106], ["C", 0.499, 0.8334, 0.0122], ["C", 0.4958, 0.3291, 0.0141], ["C", 0.671, 0.6646, 0.0145], ["C", 0.8273, 0.9922, 0.0143], ["C", 0.6689, 0.1674, 0.0124], ["C", 0.8304, 0.4976, 0.0152], ["C", 0.0032, 0.8352, 0.0126], ["C", 0.9966, 0.3311, 0.013], ["Si", 0.1675, 0.6674, 0.0543], ["Si", 0.3333, 0.9998, 0.0548], ["Si", 0.1663, 0.1677, 0.0533], ["Si", 0.3332, 0.4999, 0.0528], ["Si", 0.4996, 0.8334, 0.0534], ["Si", 0.4989, 0.3325, 0.0543], ["Si", 0.6681, 0.6666, 0.0543], ["Si", 0.8315, 0.9979, 0.0542], ["Si", 0.6673, 0.1667, 0.0537], ["Si", 0.8323, 0.4995, 0.0548], ["Si", 0.0007, 0.8338, 0.0537], ["Si", 0.9993, 0.3325, 0.0538], ["C", 0.1667, 0.5, 0.0674], ["C", 0.3333, 0.8333, 0.0674], ["C", 0.1667, 1.0, 0.0674], ["C", 0.3333, 0.3333, 0.0674], ["C", 0.5, 0.6667, 0.0674], ["C", 0.5, 0.1667, 0.0674], ["C", 0.6667, 0.5, 0.0674], ["C", 0.8333, 0.8333, 0.0674], ["C", 0.6667, 1.0, 0.0674], ["C", 0.8333, 0.3333, 0.0674], ["C", 0.0, 0.6667, 0.0674], ["C", 0.0, 0.1667, 0.0674], ["Si", 0.1667, 0.5, 0.108], ["Si", 0.3333, 0.8333, 0.108], ["Si", 0.1667, 1.0, 0.108], ["Si", 0.3333, 0.3333, 0.108], ["Si", 0.5, 0.6667, 0.108], ["Si", 0.5, 0.1667, 0.108], ["Si", 0.6667, 0.5, 0.108], ["Si", 0.8333, 0.8333, 0.108], ["Si", 0.6667, 1.0, 0.108], ["Si", 0.8333, 0.3333, 0.108], ["Si", 0.0, 0.6667, 0.108], ["Si", 0.0, 0.1667, 0.108], ["C", 0.1667, 0.6667, 0.1215], ["C", 0.3333, 0.0, 0.1215], ["C", 0.1667, 0.1667, 0.1215], ["C", 0.3333, 0.5, 0.1215], ["C", 0.5, 0.8333, 0.1215], ["C", 0.5, 0.3333, 0.1215], ["C", 0.6667, 0.6667, 0.1215], ["C", 0.8333, 0.0, 0.1215], ["C", 0.6667, 0.1667, 0.1215], ["C", 0.8333, 0.5, 0.1215], ["C", 0.0, 0.8333, 0.1215], ["C", 0.0, 0.3333, 0.1215], ["Si", 0.1667, 0.6667, 0.162], ["Si", 0.3333, 0.0, 0.162], ["Si", 0.1667, 0.1667, 0.162], ["Si", 0.3333, 0.5, 0.162], ["Si", 0.5, 0.8333, 0.162], ["Si", 0.5, 0.3333, 0.162], ["Si", 0.6667, 0.6667, 0.162], ["Si", 0.8333, 0.0, 0.162], ["Si", 0.6667, 0.1667, 0.162], ["Si", 0.8333, 0.5, 0.162], ["Si", 0.0, 0.8333, 0.162], ["Si", 0.0, 0.3333, 0.162], ["C", 1.0, 0.5, 0.1754], ["C", 0.1667, 0.8333, 0.1754], ["C", 0.0, 0.0, 0.1754], ["C", 0.1667, 0.3333, 0.1754], ["C", 0.3333, 0.6667, 0.1754], ["C", 0.3333, 0.1667, 0.1754], ["C", 0.5, 0.5, 0.1754], ["C", 0.6667, 0.8333, 0.1754], ["C", 0.5, 1.0, 0.1754], ["C", 0.6667, 0.3333, 0.1754], ["C", 0.8333, 0.6667, 0.1754], ["C", 0.8333, 0.1667, 0.1754], ["Si", 1.0, 0.5, 0.216], ["Si", 0.1667, 0.8333, 0.216], ["Si", 0.0, 0.0, 0.216], ["Si", 0.1667, 0.3333, 0.216], ["Si", 0.3333, 0.6667, 0.216], ["Si", 0.3333, 0.1667, 0.216], ["Si", 0.5, 0.5, 0.216], ["Si", 0.6667, 0.8333, 0.216], ["Si", 0.5, 1.0, 0.216], ["Si", 0.6667, 0.3333, 0.216], ["Si", 0.8333, 0.6667, 0.216], ["Si", 0.8333, 0.1667, 0.216], ["C", 0.1667, 0.6667, 0.2295], ["C", 0.3333, 0.0, 0.2295], ["C", 0.1667, 0.1667, 0.2295], ["C", 0.3333, 0.5, 0.2295], ["C", 0.5, 0.8333, 0.2295], ["C", 0.5, 0.3333, 0.2295], ["C", 0.6667, 0.6667, 0.2295], ["C", 0.8333, 0.0, 0.2295], ["C", 0.6667, 0.1667, 0.2295], ["C", 0.8333, 0.5, 0.2295], ["C", 0.0, 0.8333, 0.2295], ["C", 0.0, 0.3333, 0.2295], ["H", 0.1667, 0.6667, 0.2524], ["H", 0.3333, 0.0, 0.2524], ["H", 0.1667, 0.1667, 0.2524], ["H", 0.3333, 0.5, 0.2524], ["H", 0.5, 0.8333, 0.2524], ["H", 0.5, 0.3333, 0.2524], ["H", 0.6667, 0.6667, 0.2524], ["H", 0.8333, 0.0, 0.2524], ["H", 0.6667, 0.1667, 0.2524], ["H", 0.8333, 0.5, 0.2524], ["H", 0.0, 0.8333, 0.2524], ["H", 0.0, 0.3333, 0.2524], ["B", 0.21, 0.743, 0.8936], ["O", 0.1299, 0.3372, 0.9623], ["O", 0.8095, 0.7789, 0.7971], ["B", 0.8573, 0.0523, 0.8962], ["O", 0.9169, 0.152, 0.725], ["N", 0.3098, 0.8432, 0.6634], ["O", 0.4063, 0.1783, 0.8381], ["B", 0.3775, 0.2574, 0.819], ["O", 0.2859, 0.7421, 0.8699], ["B", 0.4023, 0.0379, 0.7176], ["O", 0.735, 0.2892, 0.9071], ["B", 0.9853, 0.1011, 0.7978], ["B", 0.5932, 0.4165, 0.9504], ["O", 0.3477, 0.8934, 0.7145], ["O", 0.0478, 0.7456, 0.671], ["O", 0.8241, 0.1535, 0.6226], ["B", 0.1713, 0.5157, 0.7614], ["O", 0.082, 0.171, 0.7763], ["O", 0.4788, 0.6423, 0.8202], ["B", 0.8988, 0.023, 0.7148], ["O", 0.9316, 0.5759, 0.7269], ["B", 0.7414, 0.7857, 0.6921], ["B", 0.8767, 0.4528, 0.7109], ["O", 0.9801, 0.8071, 0.7404], ["O", 0.6659, 0.8274, 0.6215], ["O", 0.2959, 0.1897, 0.7958], ["B", 0.6864, 0.9037, 0.7389], ["O", 0.4797, 0.511, 0.6221], ["B", 0.355, 0.9159, 0.637], ["B", 0.5332, 0.2488, 0.8535], ["O", 0.4315, 0.4027, 0.8247], ["O", 0.5077, 0.3293, 0.7237], ["B", 0.7021, 0.2677, 0.8138], ["N", 0.2197, 0.8572, 0.9641], ["O", 0.7334, 0.3619, 0.7083], ["O", 0.2167, 0.496, 0.9227], ["B", 0.3411, 0.0066, 0.9624], ["B", 0.2155, 0.6944, 0.844], ["B", 0.6701, 0.8533, 0.6499], ["B", 0.5919, 0.2786, 0.7114], ["B", 0.2629, 0.7659, 0.9485], ["O", 0.8628, 0.6528, 0.9656], ["O", 0.8143, 0.2297, 0.6695], ["O", 0.0266, 0.1288, 0.8259], ["O", 0.9944, 0.5226, 0.9683], ["B", 0.3787, 0.2311, 0.7356], ["O", 0.67, 0.8122, 0.7613], ["B", 0.9024, 0.3643, 0.7764], ["B", 0.1784, 0.0149, 0.6258], ["O", 0.307, 0.4738, 0.6581], ["B", 0.9511, 0.3228, 0.6785], ["N", 0.549, 0.5118, 0.964], ["N", 0.6685, 0.3299, 0.8377], ["O", 0.8068, 0.1043, 0.8419], ["O", 0.3245, 0.1262, 0.9662], ["O", 0.5632, 0.0118, 0.8505], ["B", 0.694, 0.0452, 0.8615], ["B", 0.1, 0.3934, 0.9377], ["B", 0.897, 0.6724, 0.6743], ["O", 0.4787, 0.0229, 0.9655], ["O", 0.6383, 0.779, 0.9653], ["O", 0.5268, 0.134, 0.7037], ["O", 0.3678, 0.6995, 0.6971], ["B", 0.7728, 0.8649, 0.7823], ["N", 0.1992, 0.8824, 0.626], ["B", 0.2242, 0.2133, 0.7742], ["O", 0.8784, 0.5156, 0.9268], ["B", 0.1639, 0.8022, 0.6553], ["O", 0.0626, 0.303, 0.6692], ["O", 0.9656, 0.5113, 0.6235], ["O", 0.847, 0.0099, 0.7887], ["B", 0.3365, 0.5994, 0.937], ["O", 0.1521, 0.3235, 0.6219], ["B", 0.3475, 0.8128, 0.692], ["O", 0.7769, 0.5767, 0.8203], ["O", 0.8308, 0.1247, 0.9653], ["B", 0.9573, 0.8523, 0.7148], ["B", 0.9123, 0.568, 0.9536], ["B", 0.62, 0.3134, 0.9041], ["O", 0.2738, 0.4945, 0.7748], ["O", 0.838, 0.648, 0.62], ["O", 0.8916, 0.0383, 0.9231], ["O", 0.7015, 0.3797, 0.6226], ["O", 0.5008, 0.5222, 0.7791], ["O", 0.0136, 0.0008, 0.7106], ["B", 0.8286, 0.516, 0.6329], ["B", 0.9926, 0.6313, 0.8664], ["O", 0.2876, 0.6949, 0.8203], ["B", 0.404, 0.5311, 0.7614], ["O", 0.9649, 0.0934, 0.8757], ["O", 0.9722, 0.0026, 0.9659], ["O", 0.9642, 0.3414, 0.9258], ["O", 0.8353, 0.3545, 0.8017], ["B", 0.4675, 0.5206, 0.8081], ["O", 0.331, 0.085, 0.7349], ["O", 0.2086, 0.5911, 0.7361], ["O", 0.65, 0.7464, 0.6687], ["O", 0.8189, 0.5396, 0.663], ["O", 0.2791, 0.7818, 0.9192], ["O", 0.354, 0.647, 0.6221], ["O", 0.4786, 0.9855, 0.6223], ["O", 0.7185, 0.0171, 0.8887], ["O", 0.3033, 0.1434, 0.6219], ["O", 0.8464, 0.5429, 0.866], ["B", 0.5612, 0.6453, 0.9519], ["O", 0.5242, 0.2481, 0.8824], ["O", 0.584, 0.3939, 0.9218], ["O", 0.5218, 0.8769, 0.8079], ["O", 0.8295, 0.275, 0.754], ["O", 0.0433, 0.4683, 0.7745], ["O", 0.2939, 0.2748, 0.749], ["O", 0.0693, 0.6421, 0.8419], ["O", 0.0436, 0.9966, 0.6221], ["B", 0.92, 0.6611, 0.7467], ["B", 0.7772, 0.1221, 0.6501], ["B", 0.8073, 0.1522, 0.7409], ["B", 0.3351, 0.6238, 0.7224], ["B", 0.8632, 0.3822, 0.9202], ["B", 0.8145, 0.6543, 0.7958], ["O", 0.6976, 0.9843, 0.6603], ["N", 0.3099, 0.6728, 0.9614], ["B", 0.7684, 0.4848, 0.841], ["B", 0.431, 0.7379, 0.8166], ["O", 0.6526, 0.3484, 0.9664], ["O", 0.4719, 0.63, 0.9294], ["B", 0.5636, 0.0072, 0.8203], ["B", 0.1723, 0.3672, 0.6502], ["O", 0.6784, 0.0262, 0.7444], ["O", 0.9777, 0.431, 0.6971], ["O", 0.8581, 0.6071, 0.7727], ["O", 0.6132, 0.1282, 0.8042], ["N", 0.8538, 0.7505, 0.6935], ["B", 0.9348, 0.1094, 0.848], ["N", 0.7535, 0.8959, 0.7127], ["B", 0.8957, 0.0561, 0.9515], ["O", 0.4305, 0.5863, 0.734], ["O", 0.0656, 0.6999, 0.891], ["B", 0.3872, 0.5483, 0.6346]]}, "definitions": "The barrier for holes is the channel's valence edge less the insulator's, and that for electrons is the insulator's conduction edge less the channel's. By our own rule, the glass's valence edge passes over one filled level for every 20 anions, which in oxides usually puts it 0.2 to 0.7 eV under the highest, and with nitrogen can put it further. Its conduction edge passes over up to as many empty levels that are spread over fewer than ten atoms.", "run_times": ["r²SCAN and HSE06 on the channel's crystal (8 atoms): 8 s on 16 vCPUs (Intel Xeon).", "melt, quench and vibrations of the glass with PET-MAD, 6 runs (136 atoms): 3,116 to 3,662 s each on 4 vCPUs (AMD EPYC).", "r²SCAN relaxation of the glass in the DFT code, 6 runs (136 atoms): 267 to 614 s each on 16 vCPUs (AMD EPYC).", "levels of the glass in the DFT code, once with HSE06 and twice with dielectric-dependent PBE0, 6 runs (136 atoms): 263 to 459 s each on 16 vCPUs (AMD EPYC, Intel Xeon).", "melt and quench of the insulator on the channel with PET-MAD, 10 runs (306 atoms): 1,267 to 2,378 s each on 16 vCPUs (AMD EPYC).", "r²SCAN relaxation of the stack in the DFT code, 10 runs (402 atoms): 190 to 589 s each on 16 vCPUs (AMD EPYC, Intel Xeon)."]}